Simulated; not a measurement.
{"formula": "AuRuF6", "space_group": "R-3", "property": "band gap", "method": {"name": "HSE06, without phonons or spin–orbit coupling", "program": "dft", "known_error": "In our one test on a magnet of a 4d or 5d metal HSE06's gap was about 2 eV wider than the measured one, and in 44 magnetic insulators of 3d metals it missed by 0.7 eV on average."}, "notes": ["The least direct gap is taken within one spin.", "HSE06 with spin–orbit coupling isn't set up here for magnets.", "Spin–orbit coupling, which is left out, may change this gap.", "Coordinates of k are in the reciprocal axes of the conventional cell.", "The remaining notes are on the crystal's structure and ground state.", "The ground state's two gaps alone don't show whether spin–orbit coupling has inverted the bands.", "The magnetic orders were compared without spin–orbit coupling, which is strong on Ru, and can change which is lowest.", "r²SCAN can choose the wrong magnetic order, or give one to a crystal that really has none."], "caution": "The crystal's structure or ground state is in some doubt; see the notes after the results.", "structure": {"cell": {"a": 5.177, "c": 15.003}, "sites": [["Au", "3a", 0, 0, 0], ["Ru", "3b", 0, 0, 0.5], ["F", "18f", 0.0241, 0.3075, 0.4265]], "relaxed_in": "r²SCAN", "starting_structure": "a calculated one from the Alexandria database"}, "values": {"band_gap_eV": 0.95, "gap_type": "indirect", "valence_top_at": "zone-boundary point k = (0.5, 0, 0.5)", "conduction_bottom_at": "zone-boundary point k = (0, 0.5, 1)", "least_direct_gap_eV": 1.04, "least_direct_gap_at": "zone-boundary point k = (0.5, 0, 0.5)", "band_gap_with_spin_orbit_eV": null}, "ground_state": {"method": "r²SCAN", "program": "dft", "energy_above_hull_meV_per_atom": 46, "band_gap_eV": 0.34, "band_gap_with_spin_orbit_eV": 0.22, "magnetic_order": "ferromagnetic", "kind_of_order_is_decided_in_this_method": false}, "notes_on_the_results": {"notes": ["Both edges belong to the minority spin.", "The remaining notes are on the crystal's structure and ground state.", "The magnetic order is undecided, since the lowest states are too close to rank with confidence.", "The gap depends on the order: in r²SCAN and on the same k-points, another state, with opposed spins and no net moment, has a gap that is 0.19 eV wider."]}, "run_times": {"this_property": ["HSE06 single point with band energies (8 atoms, 4×4×4 k-mesh, bands at 2 k-points, spin-polarised): 25 s on 16 vCPUs (AMD EPYC).", "PBEsol+U single point, 6 runs (8 atoms, 25 k-points, spin-polarised): 5 to 10 s each on 4 vCPUs (AMD EPYC), summing to 42 s.", "PBEsol+U search for the lowest filling of the orbitals (8 atoms, 25 k-points, spin-polarised, light settings): 37 s on 4 vCPUs (AMD EPYC).", "HSE06 single point with band energies (8 atoms, 4×4×4 k-mesh, bands at 2 k-points, spin-polarised): 35 s on 16 vCPUs (AMD EPYC).", "Together these used 21 vCPU-minutes."]}}